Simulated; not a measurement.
{"formula": "TiCuSn", "space_group": "P6_3/mmc", "property": "magnetic ground state among collinear orders", "method": {"name": "r²SCAN", "program": "dft", "known_error": "On metals with no moment on V to Ni or in an f shell in our tests, it told rightly whether a magnet has a net moment or is an antiferromagnet in 4 of 7, gave moments to 7 of 18 that have no magnetic order, and made weak magnets' moments several times too large. Its competing phases and elements may have used any of our builds. Put on one zero, their energies agreed within 0.13 meV per atom in nine of ten, but about one magnetic run in fifty ended in another state."}, "notes": ["The moments are spins alone, and a site's is that within a sphere whose radius is about 0.4 of its atom's shortest bond.", "The values with spin–orbit coupling rest on a further run, with no atom moved and the spins started along c. All the others leave it out."], "caution": "Some of these results are doubtful; see the notes after them.", "values": {"magnetic_order": "antiferromagnetic", "kind_of_order_is_decided_in_this_method": false, "net_moment_μB_per_formula_unit": 0.0, "site_moments_μB": {"Ti": [0.37, -0.37]}, "with_spin_orbit": {"sizes_of_spin_moments_μB": {"Ti": 0.41}}, "without_it_on_the_same_k_points": {"sizes_of_spin_moments_μB": {"Ti": 0.41}}, "list_of_orders": [{"order": "the ground state's order (spins opposed in all of the Ti–Ti pairs at 2.98 Å)", "energy_meV_per_magnetic_atom": -1.3}, {"order": "no moments", "energy_meV_per_magnetic_atom": 0}]}, "structure": {"cell": {"a": 4.397, "c": 5.96}, "sites": [["Ti", "2a", 0, 0, 0], ["Cu", "2c", "1/3", "2/3", 0.25], ["Sn", "2d", "1/3", "2/3", 0.75]], "relaxed_in": "r²SCAN", "starting_structure": "a calculated one from the Open Quantum Materials Database"}, "ground_state": {"method": "r²SCAN", "program": "dft", "energy_above_hull_meV_per_atom": 12}, "notes_on_the_results": {"notes": ["By their coarse meshes of k-points, the list's energies can be several meV off.", "The crystal's relaxation began in space group Pnma with 12 atoms in the primitive cell, and ended within 0.03 Å of the higher symmetry of space group P6_3/mmc.", "The magnetic order is undecided, since the lowest states are too close to rank with confidence. The values are for one of them. Spins are opposed in all of the Ti–Ti pairs at 2.98 Å. The spins form alternating (012) layers, 2.3 Å apart. Only some starts reach its moments, and DFT often gives such a metal moments that the real one lacks, so this one's may not be real.", "This is the lowest state found from 16 collinear starts. The list's distances and energies, per Ti, are from rougher runs with fewer k-points, on the structure relaxed from parallel spins. With the two compared states relaxed and with the full k-points, this state lies 1.3 meV per Ti below the state without moments."]}}